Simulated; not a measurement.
{"formula": "Ir2CuB2", "space_group": "I4/mmm", "property": "Mössbauer parameters", "of": {"nucleus": "193Ir"}, "method": {"name": "r²SCAN", "program": "dft", "known_error": "These runs use's own PAW data, which differ from the ground state's."}, "notes": ["Spin–orbit coupling is left out, which can move the gradients at and beside Ir. In our tests it moved some heavy elements' by next to nothing, and Bi's in Bi₂Se₃ by over half."], "structure": {"cell": {"a": 2.904, "c": 12.837}, "sites": [["Ir", "4e", 0, 0, 0.3714], ["Cu", "2a", 0, 0, 0], ["B", "4d", 0, 0.5, 0.25]], "relaxed_in": "r²SCAN", "starting_structure": "a calculated one from the Alexandria database"}, "values": {"sites": {"Ir": {"isomer_shift_mm_per_s": 0.17, "quadrupole_splitting_mm_per_s": -0.05, "Vzz_1e21_V_per_m2": -0.32, "asymmetry": 0, "Vzz_axis": "along c"}}}, "ground_state": {"method": "r²SCAN", "program": "dft", "energy_above_hull_meV_per_atom": 33, "magnetic_order": "none"}, "notes_on_the_results": {"notes": ["The parameters are for atoms at rest. Velocities are for the γ ray of 73 keV. The splitting has the sign of eQVzz, for the ground level's tabulated quadrupole moment Q of +751 mb (Stone, IAEA, INDC(NDS)-0833, 2021).", "At Ir, a coarser mesh of k-points changes the quadrupole splitting by 0.01 mm/s.", "By Löwdin's projections in the DFT code, Ir's d orbitals hold 7.89 electrons, and dxy + dx²−y² − (dxz + dyz)/2 − dz² is +0.24, with z along the axis of Vzz. These counts move charge from anions to cations, so they compare only between sites with like neighbours, and to about 0.03 electron. A positive imbalance makes Vzz more positive, but uneven p orbitals, which aren't counted, often outweigh it.", "The isomer shift is against Ir metal, from the density at the nucleus by a straight line that is fitted to the measured shifts of 7 sites. So few sites make the known error itself unsure, and five of them are complex ions, which we calculated in salts of our own choice."]}, "run_times": {"this_property": ["r²SCAN single point with electric field gradients (5 atoms, 8,000 k-points): 23 s on 4 vCPUs (Intel Xeon).", "r²SCAN single point with electric field gradients on a coarser k-mesh as a check (5 atoms, 3,456 k-points): 8 s on 4 vCPUs (Intel Xeon).", "r²SCAN single point (5 atoms, 1,600 k-points): 10 s on 4 vCPUs (AMD EPYC).", "Together these used 2.7 vCPU-minutes."]}}